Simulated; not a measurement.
{"formula": "Ba3GaN3", "space_group": "P6_3/m", "property": "lattice thermal conductivity", "of": {"temperature_K": 300}, "method": {"name": "the phonons' Boltzmann equation with three-phonon, four-phonon and isotope scattering, and wave-like tunnelling between branches, on forces from r²SCAN", "program": "The DFT code, phono3py 4.13 and FourPhonon 1.3, with our own scripts for the force constants", "known_error": "In our test of r²SCAN near 300 K on 44 crystals that are bonded in three dimensions, it lay typically 13% above single crystals' measured values and 50% above polycrystals', and one in ten was off by a factor of 2."}, "notes": ["The crystal is taken as perfectly ordered, and any mixing of its elements on one kind of site, as in a solid solution, would usually lower the conductivity, and greatly if their masses differ widely.", "The conductivity is a mean over directions, for the perfect lattice as it is at 0 K, whether or not that survives to this temperature.", "The force constants were fitted to the forces in 86 randomly displaced supercells, with Born charges found by perturbation theory with r²SCAN.", "The strongest bonds set the cubic forces' share, which says little of a loosely held atom.", "The carriers' medians are weighted by the heat that each mode carries, and that of the free path needn't be the product of the other two. These medians follow whichever modes still carry the heat, so more scattering can raise them.", "Branches are counted from the lowest at each wavevector.", "The phonons' mesh has 539 wavevectors, and a listed mode's share of the heat is that of all its equivalent wavevectors together. The modes nearest Γ also stand for the longer waves that the mesh misses, so their shares, and those of the lowest frequencies, depend on the mesh.", "Tunnelling between branches is in the conductivity, and is left out of the shares of the heat and of the medians.", "Wavevectors q are in the reciprocal axes of the conventional cell."], "values": {"conductivity_W_per_m_K": 2.3, "conductivity_by_axis_W_per_m_K": {"a": 1.8, "b": 1.8, "c": 3.3}, "isotopically_pure_conductivity_W_per_m_K": 2.3, "conductivity_in_100_nm_grains_W_per_m_K": 1.7, "conductivity_by_axis_within_one_100_nm_grain_W_per_m_K": {"a": 1.3, "b": 1.3, "c": 2.4}, "frequency_below_which_heat_is_carried_in_100_nm_grains_cm-1": {"50%": 48, "90%": 223}, "percent_of_heat_by_the_lowest_three_branches_in_100_nm_grains": 57, "lattice_thermal_diffusivity_mm2_per_s": 1.5, "isochoric_heat_capacity_MJ_per_m3_K": 1.6, "heat_carriers": {"median_free_path_nm": 22, "median_speed_km_per_s": 1.9, "median_lifetime_ps": 13, "percent_of_heat_capacity_that_carries_half_the_heat": 1.1}, "frequency_below_which_heat_is_carried_cm-1": {"50%": 37, "90%": 182}, "percent_of_heat_by_frequency_cm-1": {"0 to 50": 66, "50 to 100": 19, "100 to 150": 4, "150 to 200": 2, "200 to 250": 4, "250 to 300": 2, "over 300": 3}, "percent_of_heat_by_branch": {"1": 24, "2": 28, "3": 17, "4": 3, "5": 3, "6": 1, "7 to 42": 23}, "modes_that_carry_the_most_heat": [{"branch": 1, "at": "q = (1/7, 0, 0)", "equivalent_wavevectors": 6, "frequency_cm-1": 14, "speed_km_per_s": 2.0, "lifetime_ps": 170, "percent_of_heat": 9.3}, {"branch": 3, "at": "q = (1/7, 0, 1/11)", "equivalent_wavevectors": 12, "frequency_cm-1": 32, "speed_km_per_s": 3.6, "lifetime_ps": 16, "percent_of_heat": 4.6}, {"branch": 1, "at": "q = (0, 0, 1/11)", "equivalent_wavevectors": 2, "frequency_cm-1": 11, "speed_km_per_s": 2.0, "lifetime_ps": 280, "percent_of_heat": 4.1}, {"branch": 2, "at": "q = (0, 0, 1/11)", "equivalent_wavevectors": 2, "frequency_cm-1": 11, "speed_km_per_s": 2.0, "lifetime_ps": 280, "percent_of_heat": 4.1}, {"branch": 2, "at": "q = (1/7, 0, 1/11)", "equivalent_wavevectors": 12, "frequency_cm-1": 18, "speed_km_per_s": 1.9, "lifetime_ps": 41, "percent_of_heat": 3.2}, {"branch": 3, "at": "q = (1/7, 0, 0)", "equivalent_wavevectors": 6, "frequency_cm-1": 23, "speed_km_per_s": 3.2, "lifetime_ps": 18, "percent_of_heat": 2.5}, {"branch": 2, "at": "q = (1/7, 0, 0)", "equivalent_wavevectors": 6, "frequency_cm-1": 14, "speed_km_per_s": 2.0, "lifetime_ps": 44, "percent_of_heat": 2.3}, {"branch": 2, "at": "q = (1/7, 0, 2/11)", "equivalent_wavevectors": 12, "frequency_cm-1": 25, "speed_km_per_s": 1.9, "lifetime_ps": 33, "percent_of_heat": 1.9}], "heat_capacity_weighted_anharmonic_linewidth_percent_of_frequency": 3.2, "cubic_forces_at_classical_thermal_displacements_percent_of_harmonic": 21, "four_phonon_percent_of_heat_carrying_phonons_scattering": 10, "tunnelling_percent_of_conductivity": 10}, "structure": {"cell": {"a": 8.013, "c": 5.764}, "sites": [["Ba", "6h", 0.3615, 0.0691, 0.25], ["Ga", "2c", "1/3", "2/3", 0.25], ["N", "6h", 0.1085, 0.6914, 0.25]], "relaxed_in": "r²SCAN", "starting_structure": "a calculated one from the Materials Project"}, "ground_state": {"method": "r²SCAN", "program": "dft", "energy_above_hull_meV_per_atom": 0, "magnetic_order": "none"}, "notes_on_the_results": {"notes": ["The conductivity would be 11% higher without four-phonon scattering, and 1% lower in the relaxation-time approximation.", "Our own correction for the longest sound waves, which phono3py's mesh samples poorly, gives 12% of the conductivity.", "The grains' walls are taken to scatter every phonon. The conductivity in grains includes 0.23 W/(m K) of tunnelling, which was calculated again with the walls' scattering added to the modes' widths. The values by axis within one grain include tunnelling.", "Tunnelling isn't calculated again for the mean values without four-phonon scattering and with one isotope of each element, but is held at 0.23 W/(m K).", "By the fitted force constants, the lowest optical mode at Γ is 67 cm⁻¹, moving the atoms mostly perpendicular to c, with 97% of its kinetic energy on Ba; and the lowest mode of the waves that double the cell, at M, is 36 cm⁻¹, moving the atoms mostly perpendicular to c, with 83% of its kinetic energy on Ba. Under 40 cm⁻¹ the fit can be off by tens of cm⁻¹, and can hide a weak instability. A mode can be low because its atoms are heavy, so these shares needn't show which atom is held most loosely.", "A separate calculation of its harmonic spectrum, by frozen waves, found no imaginary mode at its own wavevectors.", "The remaining notes are on the crystal's structure and ground state.", "At its size, the gap in r²SCAN is typically 20 to 40% too narrow, by our tests, and can be under half the real one."]}, "run_times": {"this_property": ["Drawing of randomly displaced supercells: 1 s on 4 vCPUs (AMD EPYC).", "r²SCAN single point, 86 runs: from 6 s (56 atoms, 4 k-points) to 32 s (70 atoms, 12 k-points) on 16 vCPUs (AMD EPYC), summing to 20 min.", "r²SCAN single point, 4 runs (42 atoms, 6 k-points): 15 to 18 s each on 4 vCPUs (AMD EPYC), summing to 68 s.", "r²SCAN DFPT permittivity and Born charges with their ground state (14 atoms, 175 k-points, further k-points of its own for the field's response): 61 s on 16 vCPUs (AMD EPYC).", "phono3py and FourPhonon, phonon Boltzmann transport with three-phonon scattering and randomly sampled four-phonon processes, after a fit of force constants to given forces (14 atoms, 539 three-phonon q-points): 2.5 min on 16 vCPUs (AMD EPYC).", "Together these used 6.4 vCPU-hours."]}}